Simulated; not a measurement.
{"pair": "B–Rh", "atomic_numbers": [5, 45], "series": ["Short-range repulsion between B and another atom", "Short-range repulsion between Rh and another atom"], "about": "The energy of two neutral atoms as they're pushed together, over that of the separate atoms in the same method. It sets how an ion scatters and slows in plasma etching, sputtering and implantation. Each value is that of the lowest electronic state found with the nuclei at rest. A real collision can be too fast to stay in that state, and can eject electrons, and in a solid the neighbours change the last few eV.", "method": "All-electron calculations in PySCF, spin-unrestricted, with scalar relativity (spin-free X2C), Gaussian nuclei, density fitting and no spin–orbit coupling. The basis is Dyall's uncontracted all-electron triple-zeta one, to which we added even-tempered diffuse functions, and d and f functions in its gaps. It has no counterpoise correction. Of the functionals, r²SCAN is the main one, and only ωB97M-V has a term for dispersion.", "search": "At each distance r²SCAN searched the spins and the numbers of filled σ, π, δ and φ orbitals, in the like double-zeta basis, with real orbitals and the symmetry C2v. It moved one electron at a time, tried the neighbouring distances' configurations and orbitals, and tried opposite spins on the two atoms. The other methods ranked up to twelve of its configurations within 2 eV of its lowest, in that basis. Its own lowest few and each of theirs were then run in the triple-zeta basis, where each method gives its lowest. They all start from r²SCAN's orbitals, so they can miss a state that it puts higher or lacks, as where Hartree–Fock would part the two spins further, or slide into another of the same symmetry. No solution's stability was tested, so one may be a saddle point, and too high. For each free atom, up to eight within 2 eV were run in every method. A d-block atom was also run from every high-spin filling of its s and d orbitals, and of their hybrids. Under about 100 eV, Hartree–Fock then made a like search of its own for the pair, and gives the lower of its two results. MP2 and CCSD(T) weren't run on that search's states.", "correlated_methods": "CCSD(T) is unrestricted MP2 in the triple-zeta basis, plus the difference between CCSD(T) and MP2 in the double-zeta one, without its highest empty orbitals. For the pair it's the lowest over the configurations that are lowest in r²SCAN, ωB97M-V or MP2. A run with an amplitude over 0.6 has broken down, and isn't counted, for the pair or for an atom. CCSD(T) also needs the same Hartree–Fock determinant in both bases. So under 100 eV it isn't given where a jump in the difference between their MP2 correlation energies suggests otherwise, as at about 0.2% of points. MP2 and CCSD(T) correlate the outer 32 of the 50 electrons, and are given only at distances where a gap still lies between those and the rest. In MP2 tests of four heavy pairs that freeze shallow shells, that raised the repulsion by up to 4% at 20 to 110 eV, and by up to 16% at a few eV.", "formulas": "ZBL, Kr–C and Molière aren't calculations of this pair. They're the general screened Coulomb formulas that simulators of sputtering and implantation use, with the last two on Firsov's screening length, as in SDTrimSP's manual (Mutzke et al., report IPP 2019-02).", "numerical_checks": "A sample of 89 pairs was searched again, about twice as widely. Atoms with open d shells are the hardest to search, and there is one such atom in 39 of those pairs, and two in 14. Of the sample's 1845 distances, the second search was over 0.05 eV lower at 5 (at worst by 0.08 eV, for Mg–La at 2.2 Å, or 4% of its energy of 2.11 eV), and the first at 4 (at worst by 0.12 eV, for Br–Zr at 2 Å, or 7.1% of its energy of -1.67 eV). At 24 test geometries of 12 pairs, a much finer grid, exact integrals on the same density, and dropping fewer nearly dependent functions each moved r²SCAN's repulsion by at most 0.004 eV, and at most 0.7%.", "lab_check": "This sort of pair hasn't been checked against measurements, which we have only for pairs of noble gases. Pairs of noble gases missed our check against 26 curves of 14 pairs, which were fitted to the scattering of fast beams between 1954 and 1974, and mostly come from one review (Leonas, Sov. Phys. Usp. 15, 266 (1973)). At the middles of those curves, from 0.4 to 78 eV, r²SCAN's closest approach is off by a mean 5.4% (the mark was 5%, the signed mean is +3.7% and the worst 13%), CCSD(T)'s by 5.4% and the ZBL formula's by 9.7%. In its changes between pairs, of a mean 0.61 Å, r²SCAN is off by 21% (the mark was a third), with the right sign in 219 of the 222 over 0.1 Å.", "free_atoms_in_r²SCAN": {"B": {"spin": 1, "highest_filled_level_eV": -4.58}, "Rh": {"spin": 3, "highest_filled_level_eV": -4.94, "spin_in_other_methods": {"LDA": 1, "MP2": 1}}}, "energies_eV": [{"distance_Å": 0.125, "r²SCAN": 10303.9, "LDA": 10297.7, "PBE0": 10302.5, "ωB97M-V": 10304.0, "Hartree–Fock": 10306.2, "MP2": 10303.1, "CCSD(T)": 10304.1, "ZBL": 10594.9, "Kr–C": 10459.4, "Molière": 10016.1}, {"distance_Å": 0.15, "r²SCAN": 7461.0, "LDA": 7455.0, "PBE0": 7459.8, "ωB97M-V": 7461.1, "Hartree–Fock": 7463.5, "MP2": 7459.9, "CCSD(T)": 7460.9, "ZBL": 7684.2, "Kr–C": 7575.7, "Molière": 7267.3}, {"distance_Å": 0.2, "r²SCAN": 4399.7, "LDA": 4392.6, "PBE0": 4398.8, "ωB97M-V": 4400.0, "Hartree–Fock": 4404.5, "MP2": 4399.3, "CCSD(T)": 4400.5, "ZBL": 4441.6, "Kr–C": 4393.7, "Molière": 4245.3}, {"distance_Å": 0.25, "r²SCAN": 2820.4, "LDA": 2813.5, "PBE0": 2820.3, "ωB97M-V": 2821.3, "Hartree–Fock": 2828.7, "MP2": 2821.3, "CCSD(T)": 2822.9, "ZBL": 2786.8, "Kr–C": 2778.9, "Molière": 2727.1}, {"distance_Å": 0.3, "r²SCAN": 1860.8, "LDA": 1855.2, "PBE0": 1860.6, "ωB97M-V": 1861.3, "Hartree–Fock": 1866.7, "MP2": 1860.5, "CCSD(T)": 1861.8, "ZBL": 1847.3, "Kr–C": 1858.9, "Molière": 1868.6}, {"distance_Å": 0.35, "r²SCAN": 1263.6, "LDA": 1258.8, "PBE0": 1263.5, "ωB97M-V": 1263.9, "Hartree–Fock": 1268.0, "MP2": 1262.7, "CCSD(T)": 1263.8, "ZBL": 1275.2, "Kr–C": 1293.6, "Molière": 1340.5}, {"distance_Å": 0.4, "r²SCAN": 884.7, "LDA": 880.4, "PBE0": 884.6, "ωB97M-V": 885.0, "Hartree–Fock": 888.4, "MP2": 883.7, "CCSD(T)": 884.6, "ZBL": 908.6, "Kr–C": 927.2, "Molière": 994.1}, {"distance_Å": 0.45, "r²SCAN": 638.0, "LDA": 633.9, "PBE0": 637.9, "ωB97M-V": 638.3, "Hartree–Fock": 641.3, "MP2": 637.0, "CCSD(T)": 637.8, "ZBL": 664.1, "Kr–C": 680.5, "Molière": 755.6}, {"distance_Å": 0.5, "r²SCAN": 472.0, "LDA": 468.0, "PBE0": 471.8, "ωB97M-V": 472.2, "Hartree–Fock": 475.0, "MP2": 471.0, "CCSD(T)": 471.8, "ZBL": 495.8, "Kr–C": 509.1, "Molière": 585.1}, {"distance_Å": 0.6, "r²SCAN": 270.8, "LDA": 266.9, "PBE0": 270.5, "ωB97M-V": 270.8, "Hartree–Fock": 273.8, "MP2": 270.0, "CCSD(T)": 270.7, "ZBL": 290.6, "Kr–C": 298.6, "Molière": 364.9}, {"distance_Å": 0.7, "r²SCAN": 158.0, "LDA": 154.4, "PBE0": 157.8, "ωB97M-V": 158.0, "Hartree–Fock": 161.3, "MP2": 157.5, "CCSD(T)": 158.1, "ZBL": 179.3, "Kr–C": 184.0, "Molière": 235.9}, {"distance_Å": 0.8, "r²SCAN": 89.88, "LDA": 86.98, "PBE0": 89.85, "ωB97M-V": 90.03, "Hartree–Fock": 92.96, "MP2": 89.6, "CCSD(T)": 90.48, "ZBL": 114.9, "Kr–C": 117.7, "Molière": 156.2}, {"distance_Å": 0.9, "r²SCAN": 49.11, "LDA": 46.57, "PBE0": 49.08, "ωB97M-V": 49.03, "Hartree–Fock": 52.59, "MP2": 48.37, "CCSD(T)": 49.48, "ZBL": 75.9, "Kr–C": 77.61, "Molière": 105.3}, {"distance_Å": 1.0, "r²SCAN": 25.55, "LDA": 23.3, "PBE0": 25.56, "ωB97M-V": 25.41, "Hartree–Fock": 28.92, "MP2": 24.74, "CCSD(T)": 25.86, "ZBL": 51.32, "Kr–C": 52.38, "Molière": 71.86}, {"distance_Å": 1.1, "r²SCAN": 11.94, "LDA": 9.861, "PBE0": 11.99, "ωB97M-V": 11.78, "Hartree–Fock": 15.39, "MP2": 11.04, "CCSD(T)": 12.22, "ZBL": 35.39, "Kr–C": 36.0, "Molière": 49.57}, {"distance_Å": 1.2, "r²SCAN": 4.016, "LDA": 2.024, "PBE0": 4.091, "ωB97M-V": 3.845, "Hartree–Fock": 7.626, "MP2": 3.006, "CCSD(T)": 4.261, "ZBL": 24.82, "Kr–C": 25.12, "Molière": 34.48}, {"distance_Å": 1.3, "r²SCAN": -0.611, "LDA": -2.548, "PBE0": -0.5, "ωB97M-V": -0.766, "Hartree–Fock": 3.213, "MP2": -1.752, "CCSD(T)": -0.398, "ZBL": 17.67, "Kr–C": 17.73, "Molière": 24.15}, {"distance_Å": 1.4, "r²SCAN": -3.25, "LDA": -5.15, "PBE0": -3.102, "ωB97M-V": -3.373, "Hartree–Fock": 0.799, "MP2": -4.543, "CCSD(T)": -3.073, "ZBL": 12.75, "Kr–C": 12.63, "Molière": 17.02}], "closest_approach": {"about": "The turning point of a head-on collision with that energy in the centre-of-mass frame, by interpolating each method's energies.", "values": [{"energy_eV": 1, "distance_Å": {"r²SCAN": 1.259, "LDA": 1.218, "PBE0": 1.261, "ωB97M-V": 1.255, "Hartree–Fock": 1.386, "MP2": 1.236, "CCSD(T)": 1.264, "ZBL": 2.33, "Kr–C": 2.205, "Molière": 2.255}, "formulas'_errors_in_%_of_r²SCAN's_distance": {"ZBL": 85.2, "Kr–C": 75.2, "Molière": 79.1}, "of_the_methods_but_Hartree–Fock": {"spread_in_%_of_r²SCAN's_distance": 3.6, "against_ZBL": "all stop the atoms closer together"}}, {"energy_eV": 3, "distance_Å": {"r²SCAN": 1.218, "LDA": 1.184, "PBE0": 1.219, "ωB97M-V": 1.215, "Hartree–Fock": 1.306, "MP2": 1.2, "CCSD(T)": 1.222, "ZBL": 1.894, "Kr–C": 1.847, "Molière": 1.915}, "formulas'_errors_in_%_of_r²SCAN's_distance": {"ZBL": 55.6, "Kr–C": 51.6, "Molière": 57.3}, "of_the_methods_but_Hartree–Fock": {"spread_in_%_of_r²SCAN's_distance": 3.1, "against_ZBL": "all stop the atoms closer together"}}, {"energy_eV": 10, "distance_Å": {"r²SCAN": 1.12, "LDA": 1.099, "PBE0": 1.121, "ωB97M-V": 1.118, "Hartree–Fock": 1.163, "MP2": 1.11, "CCSD(T)": 1.123, "ZBL": 1.477, "Kr–C": 1.47, "Molière": 1.555}, "formulas'_errors_in_%_of_r²SCAN's_distance": {"ZBL": 31.9, "Kr–C": 31.3, "Molière": 38.8}, "of_the_methods_but_Hartree–Fock": {"spread_in_%_of_r²SCAN's_distance": 2.2, "against_ZBL": "all stop the atoms closer together"}}, {"energy_eV": 30, "distance_Å": {"r²SCAN": 0.976, "LDA": 0.965, "PBE0": 0.976, "ωB97M-V": 0.976, "Hartree–Fock": 0.994, "MP2": 0.972, "CCSD(T)": 0.978, "ZBL": 1.146, "Kr–C": 1.15, "Molière": 1.239}, "formulas'_errors_in_%_of_r²SCAN's_distance": {"ZBL": 17.4, "Kr–C": 17.8, "Molière": 26.9}, "of_the_methods_but_Hartree–Fock": {"spread_in_%_of_r²SCAN's_distance": 1.3, "against_ZBL": "all stop the atoms closer together"}}, {"energy_eV": 100, "distance_Å": {"r²SCAN": 0.781, "LDA": 0.776, "PBE0": 0.781, "ωB97M-V": 0.782, "Hartree–Fock": 0.787, "MP2": 0.781, "CCSD(T)": 0.783, "ZBL": 0.833, "Kr–C": 0.838, "Molière": 0.913}, "formulas'_errors_in_%_of_r²SCAN's_distance": {"ZBL": 6.6, "Kr–C": 7.3, "Molière": 16.9}, "of_the_methods_but_Hartree–Fock": {"spread_in_%_of_r²SCAN's_distance": 0.8, "against_ZBL": "all stop the atoms closer together"}}, {"energy_eV": 300, "distance_Å": {"r²SCAN": 0.581, "LDA": 0.579, "PBE0": 0.581, "ωB97M-V": 0.581, "Hartree–Fock": 0.583, "MP2": 0.581, "CCSD(T)": 0.581, "ZBL": 0.594, "Kr–C": 0.599, "Molière": 0.644}, "formulas'_errors_in_%_of_r²SCAN's_distance": {"ZBL": 2.2, "Kr–C": 3.1, "Molière": 10.8}, "of_the_methods_but_Hartree–Fock": {"spread_in_%_of_r²SCAN's_distance": 0.4, "against_ZBL": "all stop the atoms closer together"}}, {"energy_eV": 1000, "distance_Å": {"r²SCAN": 0.3823, "LDA": 0.3817, "PBE0": 0.3823, "ωB97M-V": 0.3824, "Hartree–Fock": 0.3829, "MP2": 0.3822, "CCSD(T)": 0.3823, "ZBL": 0.3854, "Kr–C": 0.3883, "Molière": 0.399}, "formulas'_errors_in_%_of_r²SCAN's_distance": {"ZBL": 0.8, "Kr–C": 1.6, "Molière": 4.4}, "of_the_methods_but_Hartree–Fock": {"spread_in_%_of_r²SCAN's_distance": 0.2, "against_ZBL": "all stop the atoms closer together"}}, {"energy_eV": 3000, "distance_Å": {"r²SCAN": 0.2428, "LDA": 0.2425, "PBE0": 0.2428, "ωB97M-V": 0.2428, "Hartree–Fock": 0.2431, "MP2": 0.2428, "CCSD(T)": 0.2429, "ZBL": 0.2416, "Kr–C": 0.2411, "Molière": 0.2385}, "formulas'_errors_in_%_of_r²SCAN's_distance": {"ZBL": -0.5, "Kr–C": -0.7, "Molière": -1.8}, "of_the_methods_but_Hartree–Fock": {"spread_in_%_of_r²SCAN's_distance": 0.2, "against_ZBL": "all stop the atoms farther apart"}}]}, "momentum_transfer_cross_section": {"about": "The classical scattering integral of 1 − cos θ over the impact area, at that energy in the centre-of-mass frame, by our own quadrature. A calculated curve counts only where it's positive, so the pair's attraction is left out. The nuclear stopping is the energy that the moving atom loses to one at rest, integrated over the impact area, and so is that area times half its loss in a head-on collision. It's for the elements' mean masses, and leaves out electronic stopping.", "values": [{"energy_eV": 100, "area_Å²": {"r²SCAN": 2.25, "LDA": 2.22, "PBE0": 2.25, "ωB97M-V": 2.25, "MP2": 2.25, "CCSD(T)": 2.26, "ZBL": 2.68, "Kr–C": 2.71, "Molière": 3.21}, "formulas'_errors_in_%_of_r²SCAN's_area": {"ZBL": 18.9, "Kr–C": 20.6, "Molière": 42.5}, "nuclear_stopping": {"B on Rh": {"energy_in_the_laboratory_eV": 111, "eV_Å²": {"r²SCAN": 42.8, "ZBL": 50.9}}, "Rh on B": {"energy_in_the_laboratory_eV": 1052, "eV_Å²": {"r²SCAN": 407.0, "ZBL": 485.0}}}}, {"energy_eV": 300, "area_Å²": {"r²SCAN": 1.34, "LDA": 1.33, "PBE0": 1.34, "ωB97M-V": 1.34, "MP2": 1.34, "CCSD(T)": 1.34, "ZBL": 1.42, "Kr–C": 1.44, "Molière": 1.7}, "formulas'_errors_in_%_of_r²SCAN's_area": {"ZBL": 5.7, "Kr–C": 7.5, "Molière": 26.6}, "nuclear_stopping": {"B on Rh": {"energy_in_the_laboratory_eV": 332, "eV_Å²": {"r²SCAN": 76.5, "ZBL": 80.9}}, "Rh on B": {"energy_in_the_laboratory_eV": 3156, "eV_Å²": {"r²SCAN": 729.0, "ZBL": 770.0}}}}, {"energy_eV": 1000, "area_Å²": {"r²SCAN": 0.62, "LDA": 0.617, "PBE0": 0.62, "ωB97M-V": 0.62, "MP2": 0.619, "CCSD(T)": 0.62, "ZBL": 0.632, "Kr–C": 0.644, "Molière": 0.712}, "formulas'_errors_in_%_of_r²SCAN's_area": {"ZBL": 1.9, "Kr–C": 3.8, "Molière": 14.9}, "nuclear_stopping": {"B on Rh": {"energy_in_the_laboratory_eV": 1105, "eV_Å²": {"r²SCAN": 118.0, "ZBL": 120.0}}, "Rh on B": {"energy_in_the_laboratory_eV": 10519, "eV_Å²": {"r²SCAN": 1120.0, "ZBL": 1140.0}}}}, {"energy_eV": 3000, "area_Å²": {"r²SCAN": 0.269, "LDA": 0.268, "PBE0": 0.269, "ωB97M-V": 0.269, "MP2": 0.269, "CCSD(T)": 0.269, "ZBL": 0.267, "Kr–C": 0.269, "Molière": 0.274}, "formulas'_errors_in_%_of_r²SCAN's_area": {"ZBL": -0.6, "Kr–C": 0.1, "Molière": 1.9}, "nuclear_stopping": {"B on Rh": {"energy_in_the_laboratory_eV": 3315, "eV_Å²": {"r²SCAN": 153.0, "ZBL": 152.0}}, "Rh on B": {"energy_in_the_laboratory_eV": 31558, "eV_Å²": {"r²SCAN": 1460.0, "ZBL": 1450.0}}}}]}, "electronic_states": {"about": "In r²SCAN. The screening is the energy as a share of the bare nuclei's repulsion. The spin is the excess of electrons with one spin over those with the other, or 2S. Where S² is well over S(S + 1), the determinant mixes several spin states, and its spin needn't be the true ground state's. Other methods' spins are given where their lowest configuration's differs. A dipole is positive if the second atom's end is. The next configuration's energy is over the lowest's, and is given only where one that was run lies within 1 eV. It has to differ in its numbers of σ, π, δ or φ electrons, or of doubly filled orbitals.", "values": [{"distance_Å": 0.125, "screening": 0.398, "electrons": "21 σ, 21 π, 8 δ", "spin": 2, "S²": 2.0, "highest_filled_level_eV": -3.92, "dipole_D": 0.0, "next_configuration_eV": 0.39, "starts_tried": 10}, {"distance_Å": 0.15, "screening": 0.345, "electrons": "21 σ, 21 π, 8 δ", "spin": 2, "S²": 2.0, "highest_filled_level_eV": -3.88, "dipole_D": -0.02, "next_configuration_eV": 0.33, "starts_tried": 11}, {"distance_Å": 0.2, "screening": 0.272, "electrons": "21 σ, 21 π, 8 δ", "spin": 2, "S²": 2.0, "highest_filled_level_eV": -3.76, "dipole_D": 0.09, "spin_in_other_methods": {"LDA": 0, "PBE0": 0, "ωB97M-V": 0, "MP2": 0, "CCSD(T)": 0}, "next_configuration_eV": 0.05, "starts_tried": 12}, {"distance_Å": 0.25, "screening": 0.218, "electrons": "22 σ, 20 π, 8 δ", "spin": 0, "S²": 0.0, "highest_filled_level_eV": -4.25, "dipole_D": -0.85, "starts_tried": 8}, {"distance_Å": 0.3, "screening": 0.172, "electrons": "22 σ, 20 π, 8 δ", "spin": 0, "S²": 0.0, "highest_filled_level_eV": -4.5, "dipole_D": -0.79, "starts_tried": 8}, {"distance_Å": 0.35, "screening": 0.137, "electrons": "22 σ, 20 π, 8 δ", "spin": 0, "S²": 0.0, "highest_filled_level_eV": -4.37, "dipole_D": -1.53, "starts_tried": 8}, {"distance_Å": 0.4, "screening": 0.109, "electrons": "22 σ, 20 π, 8 δ", "spin": 0, "S²": 0.0, "highest_filled_level_eV": -4.23, "dipole_D": -2.19, "starts_tried": 8}, {"distance_Å": 0.45, "screening": 0.0886, "electrons": "22 σ, 20 π, 8 δ", "spin": 0, "S²": 0.0, "highest_filled_level_eV": -4.13, "dipole_D": -2.68, "starts_tried": 7}, {"distance_Å": 0.5, "screening": 0.0728, "electrons": "22 σ, 20 π, 8 δ", "spin": 0, "S²": 0.0, "highest_filled_level_eV": -4.06, "dipole_D": -3.03, "starts_tried": 8}, {"distance_Å": 0.6, "screening": 0.0501, "electrons": "22 σ, 20 π, 8 δ", "spin": 0, "S²": 0.0, "highest_filled_level_eV": -3.96, "dipole_D": -3.58, "starts_tried": 8}, {"distance_Å": 0.7, "screening": 0.0341, "electrons": "22 σ, 20 π, 8 δ", "spin": 0, "S²": 0.52, "highest_filled_level_eV": -3.65, "dipole_D": -3.57, "next_configuration_eV": 0.34, "starts_tried": 8}, {"distance_Å": 0.8, "screening": 0.0222, "electrons": "22 σ, 20 π, 8 δ", "spin": 0, "S²": 0.59, "highest_filled_level_eV": -3.56, "dipole_D": -0.71, "spin_in_other_methods": {"Hartree–Fock": 2, "MP2": 2, "CCSD(T)": 2}, "next_configuration_eV": 0.11, "starts_tried": 8}, {"distance_Å": 0.9, "screening": 0.0136, "electrons": "22 σ, 20 π, 8 δ", "spin": 0, "S²": 0.0, "highest_filled_level_eV": -4.44, "dipole_D": 1.68, "starts_tried": 10}, {"distance_Å": 1.0, "screening": 0.00789, "electrons": "22 σ, 20 π, 8 δ", "spin": 0, "S²": 0.0, "highest_filled_level_eV": -5.38, "dipole_D": 2.46, "starts_tried": 9}, {"distance_Å": 1.1, "screening": 0.00406, "electrons": "22 σ, 20 π, 8 δ", "spin": 0, "S²": 0.0, "highest_filled_level_eV": -5.12, "dipole_D": 2.8, "starts_tried": 9}, {"distance_Å": 1.2, "screening": 0.00149, "electrons": "22 σ, 20 π, 8 δ", "spin": 0, "S²": 0.0, "highest_filled_level_eV": -4.96, "dipole_D": 2.98, "starts_tried": 9}, {"distance_Å": 1.3, "screening": -0.000245, "electrons": "22 σ, 20 π, 8 δ", "spin": 0, "S²": 0.0, "highest_filled_level_eV": -4.85, "dipole_D": 3.08, "starts_tried": 13}, {"distance_Å": 1.4, "screening": -0.0014, "electrons": "22 σ, 20 π, 8 δ", "spin": 0, "S²": 0.0, "highest_filled_level_eV": -4.76, "dipole_D": 3.13, "starts_tried": 14}]}, "convergence_with_the_basis": [{"distance_Å": 0.25, "r²SCAN_eV": {"double_zeta": 2826.5, "triple_zeta": 2820.4, "quadruple_zeta": 2819.4}, "triple_over_quadruple_in_%": 0.0}, {"distance_Å": 0.6, "r²SCAN_eV": {"double_zeta": 273.6, "triple_zeta": 270.8, "quadruple_zeta": 270.3}, "triple_over_quadruple_in_%": 0.2}, {"distance_Å": 1.0, "r²SCAN_eV": {"double_zeta": 26.45, "triple_zeta": 25.55, "quadruple_zeta": 25.47}, "triple_over_quadruple_in_%": 0.3}, {"distance_Å": 1.2, "r²SCAN_eV": {"double_zeta": 4.546, "triple_zeta": 4.016, "quadruple_zeta": 3.983}, "triple_over_quadruple_in_%": 0.8}], "against_VASP": {"about": "How close VASP's PAW files can come. These are other runs than those above: r²SCAN without spin and with Fermi smearing of 0.3 eV, for the pair and its atoms, so that both codes treat spin and occupations alike. The values are free energies. VASP had its PBE-made files, a cubic box of 11 Å and the stated cutoff. Its error is against PySCF with all electrons, and includes those of its frozen cores, its overlapping spheres, its cutoff and its box, and that of PySCF's basis. The box's reached 3.5% in tests with Cs, at 3 eV. VASP's error is given as a percentage only where the all-electron repulsion is over 3 eV. A null is a run that didn't converge or finish, as VASP's may not where its spheres overlap far.", "values": [{"distance_Å": 0.7, "all_electrons_eV": 157.6, "VASP_eV": {"B and Rh at 400 eV": 100.7, "B and Rh_pv at 400 eV": 159.5, "B_h_GW and Rh_sv_GW at 900 eV": 109.4}, "error_in_%": {"B and Rh at 400 eV": -36.1, "B and Rh_pv at 400 eV": 1.2, "B_h_GW and Rh_sv_GW at 900 eV": -30.6}}, {"distance_Å": 0.8, "all_electrons_eV": 89.5, "VASP_eV": {"B and Rh at 400 eV": 64.2, "B and Rh_pv at 400 eV": 95.56, "B_h_GW and Rh_sv_GW at 900 eV": 69.28}, "error_in_%": {"B and Rh at 400 eV": -28.3, "B and Rh_pv at 400 eV": 6.8, "B_h_GW and Rh_sv_GW at 900 eV": -22.6}}, {"distance_Å": 0.9, "all_electrons_eV": 48.81, "VASP_eV": {"B and Rh at 400 eV": 39.54, "B and Rh_pv at 400 eV": 54.65, "B_h_GW and Rh_sv_GW at 900 eV": 41.83}, "error_in_%": {"B and Rh at 400 eV": -19.0, "B and Rh_pv at 400 eV": 12.0, "B_h_GW and Rh_sv_GW at 900 eV": -14.3}}, {"distance_Å": 1.0, "all_electrons_eV": 25.26, "VASP_eV": {"B and Rh at 400 eV": 22.69, "B and Rh_pv at 400 eV": 29.33, "B_h_GW and Rh_sv_GW at 900 eV": 23.39}, "error_in_%": {"B and Rh at 400 eV": -10.2, "B and Rh_pv at 400 eV": 16.1, "B_h_GW and Rh_sv_GW at 900 eV": -7.4}}, {"distance_Å": 1.1, "all_electrons_eV": 11.65, "VASP_eV": {"B and Rh at 400 eV": 11.58, "B and Rh_pv at 400 eV": 14.09, "B_h_GW and Rh_sv_GW at 900 eV": 11.33}, "error_in_%": {"B and Rh at 400 eV": -0.6, "B and Rh_pv at 400 eV": 20.9, "B_h_GW and Rh_sv_GW at 900 eV": -2.8}}, {"distance_Å": 1.2, "all_electrons_eV": 3.718, "VASP_eV": {"B and Rh at 400 eV": 4.378, "B and Rh_pv at 400 eV": 5.073, "B_h_GW and Rh_sv_GW at 900 eV": 3.709}, "error_in_%": {"B and Rh at 400 eV": 17.7, "B and Rh_pv at 400 eV": 36.4, "B_h_GW and Rh_sv_GW at 900 eV": -0.2}}, {"distance_Å": 1.3, "all_electrons_eV": -0.921, "VASP_eV": {"B and Rh at 400 eV": -0.248, "B and Rh_pv at 400 eV": -0.182, "B_h_GW and Rh_sv_GW at 900 eV": -0.904}}, {"distance_Å": 1.4, "all_electrons_eV": -3.578, "VASP_eV": {"B and Rh at 400 eV": -3.111, "B and Rh_pv at 400 eV": -3.176, "B_h_GW and Rh_sv_GW at 900 eV": -3.572}}, {"distance_Å": 1.5, "all_electrons_eV": -5.0, "VASP_eV": {"B and Rh at 400 eV": -4.731, "B and Rh_pv at 400 eV": -4.787, "B_h_GW and Rh_sv_GW at 900 eV": -5.001}}, {"distance_Å": 1.6, "all_electrons_eV": -5.64, "VASP_eV": {"B and Rh at 400 eV": -5.498, "B and Rh_pv at 400 eV": -5.532, "B_h_GW and Rh_sv_GW at 900 eV": -5.64}}, {"distance_Å": 1.8, "all_electrons_eV": -5.622, "VASP_eV": {"B and Rh at 400 eV": -5.59, "B and Rh_pv at 400 eV": -5.596, "B_h_GW and Rh_sv_GW at 900 eV": -5.616}}]}, "run_times": ["a free atom's levels in PySCF, in r²SCAN and then Hartree–Fock, to choose its frozen core, 2 runs (1 atoms): 2 to 23 s each on 16 vCPUs (AMD EPYC).", "all-electron runs of a free atom in PySCF: a search of its configurations in r²SCAN, and then LDA, PBE0, ωB97M-V, Hartree–Fock, MP2 and CCSD(T), 2 runs (1 atoms): 6 to 180 s each on 16 vCPUs (AMD EPYC).", "all-electron runs of the pair at each distance in PySCF: a search of its configurations in r²SCAN, and then LDA, PBE0, ωB97M-V, Hartree–Fock, MP2 and CCSD(T) (2 atoms): 2,099 s on 32 vCPUs (AMD EPYC).", "a search of the pair's configurations, in all-electron Hartree–Fock in PySCF (2 atoms): 190 s on 16 vCPUs (AMD EPYC).", "all-electron runs of a free atom in PySCF, from each high-spin filling of its s and d orbitals: r²SCAN, LDA, PBE0, ωB97M-V, Hartree–Fock, MP2 and CCSD(T) (1 atoms): 327 s on 16 vCPUs (Intel Xeon).", "all-electron r²SCAN single points without spin in PySCF, of the pair and its atoms (2 atoms): 85 s on 16 vCPUs (Intel Xeon)."]}